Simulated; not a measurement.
{"formula": "AlI3", "space_group": "P2_1/c", "property": "relaxed structure and ground state", "method": {"name": "RPBE", "program": "dft", "in_general": "The crystal is relaxed with density functional theory in a plane-wave PAW code, using RPBE, a GGA functional, with spin. DFT starts from a learned potential's guess (PET-MAD or PET-OMat) where that lies near the starting structure, and from the starting structure too where the guess goes far. A few collinear magnetic orders are tried wherever a moment survives, and the relaxation keeps the starting symmetry unless such an order lowers it. All this is at 0 K, for perfectly ordered crystals, without zero-point energy, spin–orbit coupling, a Hubbard U or long-range dispersion forces.", "caveats": ["Spin–orbit coupling, which is left out, may narrow this gap. In our tests on 207 iodides, pooled over methods from PBE and r²SCAN to hybrids and G₀W₀, it took 0.2 eV off the gap in the median, and up to 0.5."]}, "caution": "Some of these results are doubtful; see the notes after them.", "structure": {"cell": {"a": 11.037, "b": 7.804, "c": 14.382, "beta": 110.28}, "sites": [["Al", "4e", 0.1764, 0.0126, 0.0463], ["I", "4e", 0.0068, 0.6843, 0.4058], ["I", "4e", 0.2893, 0.2872, 0.467], ["I", "4e", 0.3073, 0.67, 0.6891]], "relaxed_in": "RPBE", "starting_structure": "a measured one from the Crystallography Open Database", "before_relaxation": {"space_group": "P2_1/c", "cell": {"a": 9.591, "b": 6.069, "c": 11.902, "beta": 108.05}, "sites": [["Al", "4e", 0.1947, 0.0019, 0.0485], ["I", "4e", 0.0008, 0.7312, 0.3833], ["I", "4e", 0.3274, 0.2495, 0.4538], ["I", "4e", 0.3295, 0.7448, 0.7094]]}}, "values": {"volume_Å3_per_atom": 72.63, "density_g_per_cm3": 2.33, "formation_energy_eV_per_atom": -0.737, "band_gap_eV": 3.32, "least_direct_gap_eV": 3.32, "magnetic_order": "none"}, "measured": ["Measured at an unlisted temperature: a = 9.591 Å, b = 6.069 Å, c = 11.902 Å and β = 108.05° (Zeitschrift für Kristallographie 219, 88, 2004; COD 8104000). The relaxed volume is 76.4% larger. In the measured cell, the relaxed fractional coordinates put the farthest atom 0.53 Å from its measured place."], "notes_on_the_results": {"notes": ["Relaxed AlI₃: space group P2_1/c, 16 atoms in the primitive cell, 72.63 Å³ per atom, 2.33 g/cm³", "Neighbours: Al has 4 I (2 at 2.51 and 2 at 2.71 Å) [AlI₄ tetrahedron, angles 95 to 119°]. I1 has 2 Al at 2.71 Å (85° apart). I2 has 1 Al at 2.51 Å. I3 has 1 Al at 2.51 Å. The shortest Al–Al distance is 3.66 Å.", "The strongest bonds, judged by their lengths, form separate Al₂I₆ groups, and the shortest contact between those is I–I at 5.28 Å.", "DFT ends in this structure from a learned potential's guess, which lay near the starting structure.", "Formation energy: −0.737 eV per atom, from fcc Al (space group Fm-3m) and solid I₂ (space group Cmce).", "Magnetism: no moments survive from a start with parallel spins.", "Band gap (RPBE): 3.32 eV, direct, at a point near k = (0.1, 0.37, −0.07). The valence bands are as high at Γ, to within 0.01 eV. Spin–orbit coupling, which is left out, may narrow this gap. In our tests on 207 iodides, pooled over methods from PBE and r²SCAN to hybrids and G₀W₀, it took 0.2 eV off the gap in the median, and up to 0.5. Here k is in the reciprocal axes of the conventional cell."], "on_the_method": {"caveats": ["Its layers, chains or molecules are all but unbound in this functional, so its volume probably depends on where the relaxation stopped."]}}, "run_times": {"this_calculation": ["RPBE single point (16 atoms, 18 k-points, spin-polarised): 15 s on 4 vCPUs (AMD EPYC).", "RPBE relaxation (16 atoms, 18 k-points, 12 steps): 65 s on 4 vCPUs (AMD EPYC).", "RPBE relaxation, 2 runs (16 atoms, 2 steps): 5 s (12 k-points) and 9 s (36 k-points) on 16 vCPUs (AMD EPYC).", "RPBE single point with band energies, 2 runs (16 atoms, 12 k-points): 9 s (bands at 22 k-points) and 16 s (bands at 55 k-points) on 16 vCPUs (AMD EPYC).", "RPBE single point with band energies (16 atoms, 12 k-points, bands at 10 k-points): 17 s on 4 vCPUs (AMD EPYC).", "Together these used 17 vCPU-minutes."]}}